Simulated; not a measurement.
{"formula": "ZrNb2Si2", "space_group": "P4/mbm", "property": "orbital make-up of the electronic states", "method": {"name": "r²SCAN, with Löwdin's projections of the states", "program": "our DFT code", "known_error": "In our tests on 61 crystals, our DFT code and VASP agreed within 0.05 eV on a centre and 1 point on a share nine times in ten, but another choice of orbitals often changes a share by 10 to 60% of itself, and typically moves a centre by 0.1 eV, or by 0.3 for an early metal's d and 0.7 for a metal's p."}, "notes": ["Our DFT code projects the states on free atoms' orbitals, made orthogonal by Löwdin's method, and our own script averages over energy, so counts and shares are approximate.", "A shell's centre is the mean energy of the middle 80% of its filled states, over all its element's atoms, and its marks are the means around their 10% and 90% points. Its count includes its share of the bonds, so a formally empty shell has one too.", "Energies are from the Fermi level, and states are counted down to −17 eV. A shell may have gaps between its marks, so its centre is a mean and needn't be a level. Weight in a distant band can pull a mark far out, and the centre too.", "Densities of states are of both spins, and are converged to about 5%, except beside narrow peaks and in dips. Those at the Fermi level are averaged over about 0.1 eV, so beside a steep edge they take in its tail.", "The rest of the states lies in shells that aren't named, such as most elements' outer s, or in no orbital, as between the atoms. Most metals' empty p shells aren't projected on, so their neighbours' counts and shares take in part of that weight."], "values": {"filled_shells": {"Zr 4d": {"electrons_per_atom": 3.1, "centre_eV": -2.34, "lower_mark_eV": -5.7, "upper_mark_eV": -0.8}, "Nb 4d": {"electrons_per_atom": 4.5, "centre_eV": -2.59, "lower_mark_eV": -6.1, "upper_mark_eV": -0.8}, "Si 3p": {"electrons_per_atom": 2.8, "centre_eV": -3.9, "lower_mark_eV": -6.7, "upper_mark_eV": -2.0}}, "states_at_the_fermi_level_per_eV_per_atom": 0.26, "mean_states_per_eV_per_atom_in_ranges_from_the_fermi_level": {"−1.5 to 0 eV": 0.49, "−0.3 to 0 eV": 0.24, "0 to 0.3 eV": 0.27, "0 to 1.5 eV": 0.61}, "shares_at_the_fermi_level_percent": {"Nb 4d": 58, "Zr 4d": 28, "Si 3p": 7, "the rest": 7}, "states_at_the_fermi_level_per_eV_per_atom_of_its_element": {"Zr 4d": 0.36, "Nb 4d": 0.37, "Si 3p": 0.046}}, "structure": {"cell": {"a": 6.904, "c": 3.498}, "sites": [["Zr", "2a", 0, 0, 0], ["Nb", "4h", 0.1708, 0.6708, 0.5], ["Si", "4g", 0.376, 0.876, 0]], "relaxed_in": "r²SCAN", "starting_structure": "a calculated one from the Open Quantum Materials Database"}, "ground_state": {"method": "r²SCAN", "program": "our DFT code", "energy_above_hull_meV_per_atom": 65, "magnetic_order": "none"}, "notes_on_the_results": {"notes": ["Within 1.5 eV of the Fermi level the density of states, per eV and atom and averaged over about 0.1 eV, is highest (0.88) at −1.15 eV. Within 1.5 eV of the Fermi level it is lowest (0.23) at −0.15 eV."]}, "run_times": {"this_property": ["Our DFT code, r²SCAN single point with density of states (10 atoms, 250 k-points, 1,900-point k-mesh for the density of states): 16 s on 16 vCPUs (AMD EPYC)."]}}